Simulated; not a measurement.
{"material": "amorphous Ge₃₈Sb₁₄Te₄₈", "family": "selector and phase-change alloys", "design": {"base": "Te", "second": "Ge", "second_percent": 38, "third": "Sb", "third_percent": 14, "fourth": null, "fourth_percent": 0}, "nominal_atomic_percent": {"Ge": 38.0, "Sb": 14.0, "Te": 48.0}, "method": "A learned potential (a NEP) cooled 6 melts of about 100 atoms (starting temperature 1200 K) at 0.7 to 2.1 K/ps, under 0.3 GPa, and another, PET-MAD, annealed them. r²SCAN+rVV10 then relaxed each glass's atoms and volume at 0 K. The melts were cooled under a load, which was chosen to bring six trial glasses near their measured densities. So fast a quench leaves more disorder than a real glass has, and the composition may really crystallise or unmix. The cells were relaxed in r²SCAN+rVV10 at one k-point, without spin, first by VASP and then more tightly by our DFT code, which moved a cell's atoms by up to 0.17 Å. The density, the neighbours, the spectrum and HSE06's levels are our DFT code's, of the cells as it left them. The moduli, the formation energy and any dielectric constant are VASP's, of the cells as VASP had left them. A cell counts as relaxed if no force is over 0.15 eV/Å. A learned potential proposes how the ions follow a strain or a field, and directions in which it slides are pinned. That can leave one cell's modulus a fifth too high. The moduli are Voigt's averages, an upper bound. Neighbours are counted within 0.4 Å of the sum of their covalent radii but not across four-membered rings, and their means are over the atoms. The mean bond length averages each kind of bond's median. The formation energy is from the elements' crystals and molecules, whose runs had their own cutoff and k-meshes, with no correction. The electrons' responses are plain r²SCAN's. The spectrum is our DFT code's, of independent electrons on a 2×2×2 mesh, with the empty bands raised by HSE06's shift. Tauc's line is fitted where α is 100,000 to 400,000 per cm. The index is at 1550 nm, from that spectrum alone. The index leaves out the defects' absorption, below the Tauc gap or under 0.25 eV in r²SCAN. A nearly gapless cell's index can be a fifth from the others'. The gap between a cell's HSE06 levels is left out where its gap at Γ in r²SCAN+rVV10 is under 0.25 eV, as such a cell may have a lower state with spin. In plain r²SCAN the mean gap of the cells whose HSE06 gaps are given is 0.39 eV at Γ, but 0.23 eV on the spectrum's mesh, so a gap at Γ can overstate a cell's band gap.", "check_against_measurements": {"summary": "Against measurements on chalcogenide films and glasses, this method's mean error, and its root-mean-square error in a change, were: density 3% low and 4% (32 cases, and 1 with no value); Young's modulus 14% low and 20% (32 cases); index 7% high and 11% (18 cases); dielectric constant κ 4% high and 24% (8 cases, and 2 with no value); Tauc gap 22% low and 29% (27 cases). Over amorphous materials of all sorts, they were 1% high and 2% for 50 bond lengths, and 1% high and 13% for 53 coordination numbers. Between like materials the Tauc gap did no better than predicting no change. There were too few cases to judge dielectric constant κ. No formation energy or thermal conductivity was compared. The check didn't have our DFT code's relaxation, spectra and levels, so the errors with those are untested.", "properties": {"density": {"bar": "met", "least_change_taken_as_resolved": "10%"}, "Young's modulus": {"bar": "missed, with an error in a change of 20%, against a bar of 13% and 44% for predicting no change", "least_change_taken_as_resolved": "22%"}, "refractive index": {"bar": "missed, with an error in a change of 11%, against a bar of 3.5% and 22% for predicting no change", "least_change_taken_as_resolved": "13%"}, "mean bond length": {"bar": "missed, with an error in a change of 2.7% among films, against a bar of 2% and 22% for predicting no change", "least_change_taken_as_resolved": "4%"}, "mean coordination number": {"bar": "missed, with an error in a change of 13% (15% among films), against a bar of 10% and 69% for predicting no change", "least_change_taken_as_resolved": "17%"}}, "failed": {"Tauc gap, between like materials": "an error in a change of 29%, against a bar of 9% and 24% for predicting no change"}}, "density_g_per_cm3": {"mean": 5.685, "standard_error": 0.02, "cells": 6}, "youngs_modulus_gpa": null, "refractive_index": {"mean": 5.061, "standard_error": 0.093, "cells": 6}, "tauc_gap_ev": {"mean": 0.428, "standard_error": 0.029, "cells": 6}, "mean_coordination": {"mean": 2.933, "standard_error": 0.025, "cells": 6}, "mean_bond_length_angstrom": {"mean": 2.736, "standard_error": 0.006, "cells": 6}, "formation_energy_ev_per_atom": {"mean": 0.06, "standard_error": 0.001, "cells": 6}, "reuss_lower_bound_on_youngs_modulus_gpa": null, "neighbours": {"Ge": {"Ge": {"number": 0.842, "median_distance_angstrom": 2.528}, "Sb": {"number": 0.276, "median_distance_angstrom": 2.716}, "Te": {"number": 2.338, "median_distance_angstrom": 2.718}}, "Sb": {"Ge": {"number": 0.75, "median_distance_angstrom": 2.716}, "Sb": {"number": 0.571, "median_distance_angstrom": 2.942}, "Te": {"number": 1.94, "median_distance_angstrom": 2.893}}, "Te": {"Ge": {"number": 1.851, "median_distance_angstrom": 2.718}, "Sb": {"number": 0.566, "median_distance_angstrom": 2.893}}}, "spectrum": {"note": "Near and below the gap it includes the defect states that so fast a quench leaves. There one cell's transition can dominate, and so coarse a mesh can exaggerate it. Points that those lowest transitions dominate are left out.", "photon_energy_ev": [0.9, 1.4, 1.9, 2.4, 2.9, 3.4], "epsilon_2": [9.9, 15.311, 18.736, 19.889, 19.438, 17.759]}, "each_cells_hse06_gap_between_levels_at_gamma_ev": [0.387, 0.776, 0.516, null, 0.658, 0.566], "hse06_shift_of_the_spectrum_ev": 0.234, "each_cells_refractive_index": [4.744, 5.113, 5.398, 4.942, 5.212, 4.968], "notes_on_the_results": {"why_null": "Values of youngs_modulus_gpa and reuss_lower_bound_on_youngs_modulus_gpa that aren't known to be sound are left out.", "remarks": ["3 of the 6 melts showed Bragg peaks at first, and ended amorphous only when cooled again, faster.", "Cell 1 gave no response to a field. As VASP had left it, its gap in r²SCAN is under 0.25 eV, which is too narrow for a finite field.", "Cell 3 gave no response to a field. As VASP had left it, its gap in r²SCAN is under 0.25 eV, which is too narrow for a finite field.", "Cell 4 gave no response to a field. As VASP had left it, its gap in r²SCAN is under 0.25 eV, which is too narrow for a finite field.", "HSE06's highest filled and lowest empty levels at Γ may be a defect's.", "HSE06's shift is how much further apart it puts the six levels on each side of the gap, on average, than r²SCAN does.", "Tauc's line is fitted to the cells' mean r²SCAN spectrum of independent electrons, raised by HSE06's shift, where α is 100,000 to 400,000 cm⁻¹.", "The cells that have a spectrum have a mean density of 5.685 g/cm³.", "These cells' mean spectrum absorbs at the index's wavelength (α is about 70,000 cm⁻¹), so that figure is the real part."]}, "run_times": ["melt and quench on a learned NEP in LAMMPS, and an anneal on PET-MAD-S 1.6, 6 runs (100 atoms): 837 to 1,148 s each on 4 vCPUs (AMD EPYC).", "r²SCAN+rVV10 relaxation in our DFT code, 6 runs (100 atoms): 70 to 180 s each on 8 vCPUs (AMD EPYC).", "r²SCAN optical spectrum and HSE06 levels in our DFT code, 6 runs (100 atoms): 100 to 307 s each on 16 vCPUs (AMD EPYC)."]}